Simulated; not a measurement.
{"formula": "ScVO4", "space_group": "Cmcm", "property": "point defect", "of": {"defect": "Zr on Sc's site"}, "method": {"name": "HSE06 supercell at one k-point, with the atoms held where r²SCAN left them after a search in PBEsol, and corrected for its size", "program": "VASP 6.6.1, with our DFT code for the band gap and the permittivities, and pydefect 0.10.1 for the correction"}, "notes": ["Charges from +1 to −1 were calculated, in a supercell of 72 atoms whose images lie 9.5 Å apart. There, at one mean-value k-point, away from Γ, VASP relaxed eleven defect structures with PBEsol, and then, with r²SCAN, the best at each charge that the defect held. A relaxation stops, often at its first step in the second functional, once it is predicted to gain under 4 meV more in the first or 8 meV in the second, and that gain is counted. One that runs out of steps may have up to 50 meV left. The size correction (after Kumagai and Oba) uses a static permittivity of 12.6 to 14.8 by axis.", "Only the nearest neighbours are listed, so longer bonds may be left out.", "In such a compound of V, HSE06's gap may be too wide as well as too narrow, and the levels' depths err with it.", "The remaining notes are on the crystal's structure and ground state.", "In our tests on thirteen oxides of pentavalent V, the gap in r²SCAN was from 13% narrower than the measured one to 30% wider, and more often wider."], "caution": "Some of these results are doubtful; see the notes after them.", "values": {"host_band_gap_eV": 4.63, "stable_charges": [1, 0], "further_charges_may_be_stable": true, "transition_levels": [{"charges": "+1/0", "above_valence_band_eV": 3.7, "below_conduction_band_eV": 0.93}]}, "structure": {"cell": {"a": 5.682, "b": 8.43, "c": 6.518}, "sites": [["Sc", "4a", 0, 0, 0], ["V", "4c", 0, 0.3599, 0.25], ["O", "8f", 0, 0.2449, 0.0433], ["O", "8g", 0.24, 0.9752, 0.25]], "relaxed_in": "r²SCAN", "starting_structure": "a calculated one from the Open Quantum Materials Database"}, "ground_state": {"method": "r²SCAN", "program": "our DFT code", "energy_above_hull_meV_per_atom": 13, "magnetic_order": "none"}, "notes_on_the_results": {"notes": ["VASP then ran HSE06 on two of the defect's structures and on the perfect cell, with the atoms held. Those are the states that were stable in r²SCAN or might become so, with any other spin that lay lowest in PBEsol but that neither of the two could hold, and the hybrid hasn't tested any other charge. The valence-band top is the perfect cell's highest level, moved by r²SCAN's step from its k-point to the true top, and the gap of 4.6 eV is HSE06's by our DFT code.", "As the Fermi level rises through the gap, the defect's charge goes from +1 to 0. (+1/0) lies 3.70 eV above the valence-band top and 0.93 eV below the conduction-band bottom. No negative state was found to be stable in the gap (but no starting structure put a second electron into the first one's distortion).", "Counting from the valence-band top, the study from r²SCAN's energies, in the same gap, has (+1/0) at 3.74 eV. That study's energy at a charge of 0 isn't plain r²SCAN's, whose self-interaction tends to spread a carrier. The trapped electron's energy is taken from its orbital, as calculated in the same structure without that carrier.", "At a charge of +1, it has 6 O at 2.08 to 2.12 Å, where Sc had 6 O at 2.08 to 2.14 Å. At a charge of 0, with one unpaired electron and 90% of the atoms' spin on one V, it has 6 O at 1.94 to 2.16 Å, where Sc had 6 O at 2.08 to 2.14 Å.", "At a charge of 0, HSE06 leaves a force of 1.1 eV/Å, net of any in the perfect cell, on an atom, so that state might gain up to some tenths of an eV by relaxing. With self-interaction taken out, the study in r²SCAN traps an electron 0.89 eV from the conduction-band bottom, at a charge of 0. Methods can differ by half an eV or more on such a carrier, even on one structure.", "Where Zr has a partly filled d or f shell, its levels are less sure, since its structures and spins come from semilocal functionals, and a hybrid too can misplace such a shell. At a charge of −1 the extra electrons spread widely from each of the search's usual starting structures that settled in PBEsol, whose conduction band lies too low. So four distorted starting structures were relaxed again at a k-point where that band lies 0.16 eV higher. None gave a settled structure with those electrons localised in the gap. A DX centre isn't ruled out.", "The remaining notes are on the crystal's structure and ground state.", "The crystal lies 13 meV per atom above another structure of this formula, a measured one (COD 4501809) in space group I4_1/amd."], "on_the_method": {"known_error": "Twenty donors' levels were 0.13 eV from measured ones on average, but the eight deeper than 0.1 eV were 0.3 off and the worst 1.2."}}, "run_times": {"this_property": ["Our DFT code, r²SCAN single point (12 atoms, 60 k-points): 7 s on 4 vCPUs (AMD EPYC).", "Our DFT code, HSE06 single point with band energies (12 atoms, 45 k-points, bands at 5 k-points): 53 s on 16 vCPUs (AMD EPYC).", "Our DFT code, r²SCAN single point with band energies (12 atoms, 180 k-points, bands at 4 k-points): 8 s on 4 vCPUs (AMD EPYC).", "Our DFT code, r²SCAN DFPT Γ-point phonons, permittivity and Born charges with their ground state (12 atoms, 60 k-points, further k-points of its own for the field's response): 19 s on 16 vCPUs (AMD EPYC).", "pydefect, finite-size charge corrections, 19 runs: 2 to 4 s each on 4 vCPUs, summing to 54 s.", "Its runs, timed or not, include those on the perfect crystal, and the semilocal search for the defect's structures."]}}